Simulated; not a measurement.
{"formula": "ZnSiN2", "space_group": "Pna2_1", "property": "surface energy and band edges", "of": {"face": "(0 1 0)", "termination": "N, with ZnSi at 0.17 Å beneath it as cut"}, "method": {"name": "r²SCAN on a slab, with HSE06 for the band edges that are marked so", "program": "dft", "known_error": "In our tests on ten faces, ionisation energies were on average 0.4 eV off in HSE06 and 0.8 in r²SCAN, and up to 1.1 and 1.7 too low (MgO), and seven faces' affinities 0.3 and 0.4 eV off on average, and up to 0.9 and 1.2; the surface energy is untested."}, "notes": ["The band edges are the crystal's own, and leave out the face's states in the gap.", "The cut breaks 7.6 Si–N (1.75 Å) and 7.6 Zn–N (2.03 Å) bonds per nm², for the two new faces together.", "The slab is bare and stoichiometric. A learned potential (PET-OMat) chose its cut and starting positions, from which r²SCAN relaxed it, with its middle held. A reconstruction may have been missed.", "The remaining notes are on the crystal's structure and ground state.", "The gap in r²SCAN is typically 20 to 30% too narrow, by our tests."], "values": {"surface_energy_J_per_m2": 2.24, "ionisation_energy_eV": 6.58, "electron_affinity_eV": 2.7, "ionisation_energy_hse06_eV": 7.13, "electron_affinity_hse06_eV": 2.28, "gap_at_face_eV": 3.06, "filled_surface_states_above_valence_top_eV": 0.39, "empty_surface_states_below_conduction_bottom_eV": 0.42, "tensile_surface_stress_averaged_over_directions_N_per_m": -0.7, "outer_atoms_move_out_from_slab_middle_A": {"N": 0.04}}, "structure": {"cell": {"a": 5.235, "b": 6.254, "c": 5.022}, "sites": [["Zn", "4a", 0.0837, 0.1245, 0], ["Si", "4a", 0.0727, 0.6251, 0.0009], ["N", "4a", 0.0555, 0.5988, 0.3468], ["N", "4a", 0.1077, 0.1519, 0.4055]], "relaxed_in": "r²SCAN", "starting_structure": "a calculated one from the Materials Project", "slab": {"atoms": 48, "thickness_A": 18.8, "surface_cell": {"a": 5.02, "b": 5.23, "gamma": 90.0}}}, "ground_state": {"method": "r²SCAN", "program": "dft", "energy_above_hull_meV_per_atom": 0, "magnetic_order": "none"}, "notes_on_the_results": {"notes": ["Another cut of this face gives 2.31 J/m²."]}, "run_times": {"this_property": ["The learned potential PET-OMat, first guess at the structure, which DFT may not use (16 atoms): 7 s on 4 vCPUs (Intel Xeon).", "The learned potential PET-OMat, screening and relaxations of candidate slabs, 3 runs (at most 128 atoms): from 1.7 min (1 face) to 12 min (14 faces) on 16 vCPUs (AMD EPYC), summing to 16 min.", "r²SCAN relaxation in a fixed cell, 8 runs (cell with vacuum): from 32 s (32 atoms, 12 k-points, 4 steps) to 3.9 min (48 atoms, 8 k-points, 5 steps) on 16 vCPUs, summing to 11 min.", "r²SCAN single point, 11 runs: from 13 s (16 atoms, 4×4×4 k-mesh) to 62 s (32 atoms, 16 k-points, cell with vacuum) on 4 vCPUs (Intel Xeon), summing to 6.3 min.", "r²SCAN single point, 10 runs: from 16 s (48 atoms, 16 k-points, cell with vacuum) to 9.2 min (80 atoms, 77 k-points, cell with vacuum) on 16 vCPUs, summing to 18 min.", "r²SCAN single point (160 atoms, 42 k-points, cell with vacuum): 17 min on 32 vCPUs (Intel Xeon).", "r²SCAN single point with band energies, 4 runs (cell with vacuum): from 44 s (48 atoms, 16 k-points, bands at 28 k-points) to 3.5 min (80 atoms, 12 k-points, bands at 22 k-points) on 16 vCPUs (AMD EPYC), summing to 7.3 min.", "r²SCAN single point with band energies, 2 runs (16 atoms, bands at 1 k-point): 10 s (36 k-points) and 12 s (54 k-points) on 4 vCPUs (Intel Xeon).", "HSE06 single point with band energies (16 atoms, 36 k-points, bands at 4 k-points): 45 s on 16 vCPUs (Intel Xeon).", "HSE06 single point, 4 runs (cell with vacuum): from 69 s (32 atoms, 6 k-points) to 4.2 min (32 atoms, 9 k-points) on 16 vCPUs, summing to 11 min.", "Together these used 26 vCPU-hours.", "These runs were for 6 cuts of its faces together."]}}